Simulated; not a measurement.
{"formula": "CuHg2F8", "space_group": "C2/m", "property": "plasma frequency and Fermi velocity", "method": {"name": "r²SCAN", "program": "The DFT code and BoltzTraP2 26.3.1", "known_error": "In our tests on 28 metals, its plasma frequencies missed the measured ones by 13% in the median and were mostly too high, most of all in the magnets Fe and FeSn, at 1.7 and 2.6 times the measured."}, "notes": ["BoltzTraP2 interpolated the bands from 573 irreducible k-points. The sums over the Fermi surface are at 300 K, without spin–orbit coupling. The plasma frequency is Drude's, unscreened. All electrons are taken to have one mean free path λ, which isn't calculated. Correlations that make electrons heavier are left out.", "These are the figures of the magnetic order that is given, and can change much with that order.", "The remaining notes are on the crystal's structure and ground state.", "Without a U, r²SCAN can turn an insulating oxide or halide with moments into a metal.", "r²SCAN can give a metal moments that are too large, or that the real one lacks, and can choose the wrong order."], "caution": "Some of these results are doubtful; see the notes after them.", "values": {"plasma_frequency_eV": 0.48, "rms_fermi_velocity_1e5_m_per_s": 0.87, "resistivity_times_mean_free_path_1e-16_ohm_m2": 210, "lowest_plasma_frequency_eV": 0.16, "highest_plasma_frequency_eV": 0.62, "resistivity_times_mean_free_path_along_best_axis_1e-16_ohm_m2": 146, "resistivity_times_mean_free_path_along_worst_axis_1e-16_ohm_m2": 985}, "structure": {"cell": {"a": 9.201, "b": 7.139, "c": 4.584, "beta": 108.95}, "sites": [["Cu", "2a", 0, 0, 0], ["Hg", "4i", 0.3352, 0, 0.6562], ["F", "4i", 0.1191, 0, 0.7555], ["F", "4i", 0.412, 0, 0.2061], ["F", "8j", 0.1321, 0.1796, 0.2503]], "relaxed_in": "r²SCAN", "starting_structure": "a calculated one from the Alexandria database"}, "ground_state": {"method": "r²SCAN", "program": "dft", "energy_above_hull_meV_per_atom": 26, "magnetic_order": "antiferromagnetic", "kind_of_order_is_decided_in_this_method": false}, "notes_on_the_results": {"notes": ["The plasma frequency is 0.62 eV along b, 0.54 at 2° from a and 0.16 at 2° from the normal to the ab plane, with a root mean square of 0.48. On their own k-mesh, these sums have 0.15 states per eV and atom at the Fermi level.", "The resistivity times λ is 146 × 10⁻¹⁶ Ω m² along b, 155 at 3° from a and 985 at 3° from the normal to the ab plane, with a harmonic mean of 210.", "A plasma frequency under 0.2 eV may be mostly the k-mesh's noise.", "In this method it has few carriers, whose number rests on a slight overlap of the bands, so these figures are only rough.", "The remaining notes are on the crystal's structure and ground state.", "The magnetic order is undecided, since the lowest states are too close to rank with confidence."]}, "run_times": {"this_property": ["r²SCAN single point with band energies, 6 runs (22 atoms, 384 k-points, spin-polarised): from 33 s (bands at 86 k-points) to 2.6 min (bands at 320 k-points) on 16 vCPUs, summing to 7.4 min.", "BoltzTraP2, band interpolation and Boltzmann transport, 3 runs (22 atoms, 10 bands): from 3 s (86 irreducible k-points) to 5 s (204 irreducible k-points) on 4 vCPUs (Intel Xeon), summing to 12 s.", "Together these used 2.0 vCPU-hours."]}}